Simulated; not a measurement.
{"formula": "Mg2ZnGa3", "space_group": "Cm", "property": "relaxed structure and formation energy", "method": {"name": "r²SCAN", "program": "dft", "known_error": "On alloys and other crystals with few anions or none in our tests, it missed measured formation enthalpies by 0.05 eV per atom and volumes by 1.5% on average. Its competing phases and elements may have used any of our builds. Put on one zero, their energies agreed within 0.13 meV per atom in nine of ten, but about one magnetic run in fifty ended in another state."}, "notes": ["A learned potential took the relaxation's first steps, and DFT finished it. No distortion of lower symmetry was looked for, except any that an order of spins or orbitals brings, so the crystal may be unstable against one.", "The hull is built from a list of measured and predicted phases of these elements, in the same method. Most of those were relaxed by a learned potential and then loosely by DFT, which in a few left the potential's cell as it was.", "The states at the Fermi level are averaged over about 0.1 eV.", "A label such as Mg1 counts that element's sites, in the structure's order.", "The formation energy is relative to hcp Mg, hcp Zn and α-Ga."], "caution": "Some of these results are doubtful; see the notes after them.", "values": {"formation_energy_eV_per_atom": -0.121, "energy_above_hull_meV_per_atom": 32, "cohesive_energy_eV_per_atom": 2.36, "band_gap_eV": 0.0, "states_at_fermi_level_per_eV_per_atom": 0.2, "unenhanced_sommerfeld_coefficient_mJ_per_K2_per_mol_of_atoms": 0.47, "density_g_per_cm3": 4.92, "volume_Å3_per_atom": 18.18, "magnetic_order": "none", "dimensions_of_bonding": 3, "is_polar": true, "nearest_neighbours_Å": {"Ga–Ga": 2.51, "Zn–Ga": 2.57, "Mg–Ga": 2.7}, "neighbours": {"Mg1": "7 Ga at 2.70 to 3.08 Å, 3 Zn (1 at 3.09 and 2 at 3.20 Å) and 3 Mg (1 at 3.31 and 2 at 3.47 Å) [1 more Ga at 3.45 Å]", "Mg2": "8 Ga at 2.71 to 3.20 Å, 3 Zn (2 at 3.10 and 1 at 3.43 Å) and 3 Mg (1 at 3.31 and 2 at 3.47 Å)", "Zn": "6 Ga (4 at 2.57 to 2.63 and 2 at 3.11 Å) and 5 Mg (1 at 3.09, 2 at 3.10 and 2 at 3.20 Å)", "Ga1": "3 Ga (1 at 2.51 and 2 at 2.58 Å), 1 Zn at 2.63 Å and 5 Mg (1 at 2.71, 2 at 2.84 and 2 at 2.98 Å)", "Ga2": "3 Ga (2 at 2.58 and 1 at 2.64 Å), 3 Zn (1 at 2.59 and 2 at 3.11 Å) and 5 Mg (2 at 3.08, 1 at 3.11 and 2 at 3.20 Å)", "Ga3": "2 Ga at 2.51 and 2.64 Å, 2 Zn at 2.57 Å and 5 Mg (1 at 2.70, 2 at 2.85 and 2 at 2.96 Å)"}, "lowest_mixture_of_other_formulas": [{"formula": "MgGa2", "space_group": "P6_3/mmc", "share_of_atoms": 0.75, "formation_energy_eV_per_atom": -0.149, "structure_is_from": "the Materials Project"}, {"formula": "MgZn2", "space_group": "P6_3/mmc", "share_of_atoms": 0.25, "formation_energy_eV_per_atom": -0.165, "structure_is_from": "the Materials Project"}], "energy_above_that_mixture_meV_per_atom": 32}, "structure": {"cell": {"a": 11.472, "b": 4.071, "c": 7.052, "beta": 138.53}, "sites": [["Mg", "2a", 0, 0, 0], ["Mg", "2a", 0.1336, 0, 0.6101], ["Zn", "2a", 0.4035, 0, 0.5486], ["Ga", "2a", 0.4141, 0, 0.1894], ["Ga", "2a", 0.7271, 0, 0.0587], ["Ga", "2a", 0.7188, 0, 0.4226]], "relaxed_in": "r²SCAN", "before_relaxation": {"source": "a guess, made by putting other elements into another crystal's structure, and relaxing or resizing it with learned potentials", "space_group": "Cm", "cell": {"a": 10.119, "b": 4.253, "c": 6.649, "beta": 130.83}, "sites": [["Mg", "2a", 0, 0, 0], ["Mg", "2a", 0.1012, 0, 0.603], ["Zn", "2a", 0.3889, 0, 0.5908], ["Ga", "2a", 0.3917, 0, 0.1921], ["Ga", "2a", 0.7064, 0, 0.0027], ["Ga", "2a", 0.7159, 0, 0.4189]]}}, "notes_on_the_results": {"notes": ["The crystal's relaxation moved far from the starting structure.", "Another structure of this formula, one built by analogy with a form of Ca₂ZnGa₃, in space group Cm too but with its atoms arranged differently, lies 9 meV per atom above the crystal.", "No moments survive from a start with parallel spins."]}, "run_times": {"relaxation_and_ground_state": ["The learned potential PET-MAD, first guess at the structure, which DFT may not use (6 atoms): 18 s on 4 vCPUs (AMD EPYC).", "r²SCAN single point, 4 runs (6 atoms): from 12 s (300 k-points, light settings) to 33 s (864 k-points) on 4 vCPUs (AMD EPYC), summing to 86 s.", "r²SCAN relaxation, 3 runs (6 atoms): from 11 s (384 k-points, 6 steps) to 27 s (360 k-points, 15 steps) on 16 vCPUs (AMD EPYC), summing to 53 s.", "r²SCAN single point with band energies (6 atoms, 420 k-points, bands at 554 k-points): 12 s on 16 vCPUs (AMD EPYC).", "Together these used 24 vCPU-minutes."]}}